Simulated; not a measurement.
{"formula": "Na2LiInI4", "space_group": "Cmcm", "property": "orbital make-up of the electronic states", "method": {"name": "r²SCAN+rVV10, with Löwdin's projections of the states", "program": "our DFT code", "known_error": "In our tests on 61 crystals, our DFT code and VASP agreed within 0.05 eV on a centre and 1 point on a share nine times in ten, but another choice of orbitals often changes a share by 10 to 60% of itself, and typically moves a centre by 0.1 eV, or by 0.3 for an early metal's d and 0.7 for a metal's p."}, "notes": ["Our DFT code projects the states on free atoms' orbitals, made orthogonal by Löwdin's method, and our own script averages over energy, so counts and shares are approximate.", "A shell's centre is the mean energy of the middle 80% of its filled states, over all its element's atoms, and its marks are the means around their 10% and 90% points. Its count includes its share of the bonds, so a formally empty shell has one too.", "Energies are from the valence-band top, and states are counted down to −17 eV. A shell may have gaps between its marks, so its centre is a mean and needn't be a level. Weight in a distant band can pull a mark far out, and the centre too.", "The shares of the highest filled and the lowest empty state are means over any states that are degenerate with them. Those within 0.3 eV can differ, since a flatter band nearby can outweigh that state.", "The rest of the states lies in shells that aren't named, such as most elements' outer s, or in no orbital, as between the atoms. Most metals' empty p shells aren't projected on, so their neighbours' counts and shares take in part of that weight.", "These states are calculated without spin–orbit coupling, which would split I 5p and In 5p.", "The remaining notes are on the crystal's structure and ground state.", "The gap of a halide in r²SCAN+rVV10 is typically 25 to 35% too narrow, by our tests.", "With spin–orbit coupling a gap in r²SCAN+rVV10 is usually too narrow, so it needn't be nearer the real one than the gap without."], "structure": {"cell": {"a": 4.568, "b": 15.203, "c": 15.761}, "sites": [["Na", "8f", 0, 0.3728, 0.0548], ["Li", "4c", 0, 0.8454, 0.25], ["In", "4c", 0, 0.1232, 0.25], ["I", "4a", 0, 0, 0], ["I", "4c", 0, 0.4446, 0.25], ["I", "8f", 0, 0.2678, 0.6174]], "relaxed_in": "r²SCAN+rVV10", "starting_structure": "a calculated one from the Alexandria database"}, "values": {"filled_shells": {"In 5s": {"electrons_per_atom": 2.0, "centre_eV": -2.53, "lower_mark_eV": -4.0, "upper_mark_eV": -0.2}, "In 5p": {"electrons_per_atom": 0.9, "centre_eV": null, "lower_mark_eV": null, "upper_mark_eV": -1.3}, "I 5p": {"electrons_per_atom": 5.6, "centre_eV": -1.63, "lower_mark_eV": -2.8, "upper_mark_eV": -0.7}}, "shares_within_0.3_eV_of_the_valence_band_top_percent": {"I 5p": 62, "In 5s": 35, "In 5p": 1, "the rest": 2}, "shares_within_0.3_eV_of_the_conduction_band_bottom_percent": {"In 5p": 71, "I 5p": 9, "the rest": 19}, "shares_of_the_highest_filled_state_percent": {"I 5p": 66, "In 5s": 33, "the rest": 1}, "shares_of_the_lowest_empty_state_percent": {"In 5p": 72, "I 5p": 5, "the rest": 23}}, "ground_state": {"method": "r²SCAN+rVV10", "program": "our DFT code", "energy_above_hull_meV_per_atom": 37, "magnetic_order": "none"}, "notes_on_the_results": {"notes": ["Part of In 5p lies far down, among the s bands, which pull its lower mark down to −11.9 eV, and can pull its centre too, which comes out at −3.34 eV, so neither is given as a value."]}, "run_times": {"this_property": ["Our DFT code, r²SCAN+rVV10 single point with density of states (16 atoms, 108 k-points, 676-point k-mesh for the density of states): 61 s on 16 vCPUs (AMD EPYC)."]}}